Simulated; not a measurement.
{"formula": "Cd2ZnTe2Se", "space_group": "Cmc2_1", "property": "point defect", "of": {"defect": "Se on Te's site"}, "method": {"name": "HSE06 supercell at one k-point, with the atoms held where r²SCAN+rVV10 left them after a search in PBEsol, and corrected for its size", "program": "VASP 6.6.1, with our DFT code for the band gap and the permittivities, and pydefect 0.10.1 for the correction", "known_error": "This sort of defect wasn't checked systematically, but donors' levels deeper than 0.1 eV were 0.3 eV from measured ones on average, and anion vacancies' 0.5 eV."}, "notes": ["Charges from +2 to −2 were calculated, in a supercell of 48 atoms whose images lie 10.4 Å apart. There, at one mean-value k-point, away from Γ, VASP relaxed 15 defect structures with PBEsol, and then, with r²SCAN+rVV10, the best at each charge that the defect held. A relaxation stops, often at its first step in the second functional, once it is predicted to gain under 4 meV more in the first or 8 meV in the second, and that gain is counted. One that runs out of steps may have up to 50 meV left. The size correction (after Kumagai and Oba) uses a static permittivity of 10.0 to 10.5 by axis.", "An electron that might trap itself beside it wasn't sought. Only the nearest neighbours are listed, so longer bonds may be left out.", "The remaining notes are on the crystal's structure and ground state.", "The gap in r²SCAN+rVV10 is typically 20 to 30% too narrow, by our tests.", "With spin–orbit coupling a gap in r²SCAN+rVV10 is usually too narrow, so it needn't be nearer the real one than the gap without."], "values": {"host_band_gap_eV": 1.75, "stable_charges": [0], "transition_levels": []}, "structure": {"cell": {"a": 13.283, "b": 7.594, "c": 7.158}, "sites": [["Cd", "8b", 0.1564, 0.1779, 0], ["Zn", "4a", 0, 0.3558, 0.4768], ["Te", "8b", 0.1562, 0.1794, 0.6063], ["Se", "4a", 0, 0.3562, 0.1321]], "relaxed_in": "r²SCAN+rVV10", "starting_structure": "a calculated one from the Alexandria database"}, "ground_state": {"method": "r²SCAN+rVV10", "program": "our DFT code", "energy_above_hull_meV_per_atom": 30, "magnetic_order": "none"}, "notes_on_the_results": {"notes": ["VASP then ran HSE06 on one of the defect's structures and on the perfect cell, with the atoms held. Those are the states that were stable in r²SCAN or might become so, and the hybrid hasn't tested any other charge. The valence-band top is the perfect cell's highest level, moved by r²SCAN's step from its k-point to the true top, and the gap of 1.7 eV is HSE06's by our DFT code. These values leave out spin–orbit coupling, which narrows the ground state's gap by 0.20 eV.", "The defect is neutral at every Fermi level, with no level found in the gap. No positive state was found to be stable in the gap. No negative state was found to be stable in the gap.", "Counting from the valence-band top, the study from r²SCAN+rVV10's energies, in the same gap, has no level in the gap.", "At a charge of 0, it has 1 Zn at 2.49 Å and 3 Cd at 2.69 Å, where Te had 1 Zn at 2.64 Å and 3 Cd at 2.82 Å."]}, "run_times": {"this_property": ["Our DFT code, r²SCAN single point, 2 runs (12 atoms): 11 s (36 k-points) and 20 s (120 k-points) on 4 vCPUs (AMD EPYC 9R45).", "Our DFT code, r²SCAN single point with band energies, 3 runs (12 atoms): from 31 s (64 k-points, bands at 4 k-points) to 43 s (36 k-points, bands at 51 k-points) on 4 vCPUs (Intel Xeon), summing to 1.9 min.", "Our DFT code, HSE06 single point (12 atoms, 48 k-points): 3.2 min on 16 vCPUs (AMD EPYC).", "Our DFT code, r²SCAN DFPT Γ-point phonons, permittivity and Born charges with their ground state (12 atoms, 72 k-points, 6×6×6 k-mesh for the density and further k-points of its own for the field's response): 3.8 min on 16 vCPUs (Intel Xeon).", "pydefect, finite-size charge corrections, 12 runs: 2 to 3 s each on 4 vCPUs, summing to 26 s.", "Its runs, timed or not, include those on the perfect crystal, and the semilocal search for the defect's structures."]}}